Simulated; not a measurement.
{"film": "amorphous In–Zn oxide (In:Zn = 2:1)", "defect": "one H in an oxygen vacancy", "method": "Plane-wave PAW DFT in VASP 6.6.1, with the potentials In_d, Ga_d_GW, Zn, O and H, at 450 eV, in a periodic amorphous cell of about 72 metal atoms, made self-consistent at the one k-point (¼, ¼, ¼). Each run begins with a rough one in PBEsol, which in a charged cell gives a BRMIX warning, as it starts from neutral atoms. Every run is a single point at a structure that r²SCAN relaxed in our DFT code, in a cell that a learned potential had quenched. A defect's structure is a minimum from a search about one site. It needn't be the lowest there, nor its charge the stable one. The cell has one defect for about 100 O, and a uniform background cancels any charge. Its O are matched to the perfect film's by the least movement, which also names any vacant site, and a distance from the defect is from the nearest of that site and its H. r²SCAN and LAK are meta-GGAs, and HSE06 is a screened hybrid. A shift is a core electron's binding energy, as XPS sees it, less its element's mean in the perfect cell. An initial-state shift has no hole, and is that of the depth of r²SCAN's 1s level, for the metals too. A shift with the hole comes from the cost in total energy of taking an electron from one atom's O 1s, In 3d, Ga 2p or Zn 2p shell and out of the cell, while the valence electrons relax, without spin, and the atoms and the other core electrons are held. That cost less the 1s level's depth is set against its mean over eight O, or two atoms of that metal, drawn at random from the perfect cell, and the difference is added to the initial-state shift. A defect's cell is aligned with the perfect one on the levels of the half of the atoms that lie furthest from the defect. The atoms described are any hydroxyl's O, the nearest metal to any H on metal and, where electrons are trapped, the nearby metal or pair of metals whose spheres gain most s electrons in r²SCAN. Beside an H, those must also match the metals that hold the electrons in our DFT code. If that leaves no O or no metal, the most changed one is added, which is that within 4 Å whose 1s level the defect moves most, up or down. In, Ga and Zn count as bonded to O within 2.65, 2.35 and 2.5 Å, and to H within 2.45, 2.2 and 2.25, and H to O within 1.3.", "film's_making": "The film is modelled by 8 cubic, periodic and stoichiometric cells of 168 atoms, with no surface and no hydrogen of their own. A learned potential cooled each from a melt, at 30 K/ps from 1,900 to 700 K, at no pressure. Most compositions were cooled more slowly, but those like this one then tend to crystallise. r²SCAN relaxed the cells to zero pressure, though a cube keeps a shear stress of about 1 GPa, and aged them: it put a vacancy (neutral, and +2) or a proton at each O, or a hydride beside each metal atom, relaxed, undid that and relaxed again, and kept any form that was over 0.04 eV lower with no O–O or metal–metal bond. A wider search can still find lower ones. A sputtered or ALD film isn't made so, and its structure may differ.", "known_errors": "An initial-state shift can have the wrong sign beside a defect: in our first 450 or so defects, r²SCAN's hole added 0.4 to 1.0 eV at a hydroxyl, and took 0.3 to 1.0 eV from a metal with trapped electrons, 0.2 ± 0.1 from a hydride's metal and 0.1 ± 0.2 from an O beside a vacancy. Beside a charged defect that was alone, with no free carriers, the shifts would be roughly 0.2 eV higher for each positive charge and lower for each negative one, which can be 100% of them, and that isn't added. The few drawn atoms leave the zero of the shifts with a hole unsure by about 0.04 eV, or 8% of a shift of 0.5 eV. In five defects' cells, a cutoff of 600 eV or four k-points moved r²SCAN's shifts by at most 0.01 eV, or 2% of their mean size. Between gases, such shifts were within about 5% of those of PySCF with all electrons, though each metal had only two or three gases. No larger cell was tried, and no second code has repeated a film.", "lab_check": "Against hydroxyls' measured O 1s shifts in eight crystalline hydroxides and oxyhydroxides, r²SCAN's were 14% (0.16 eV) off on average, mostly too small, which passes our bar of 25%. LAK's and HSE06's were 12% off. In amorphous InGaZnO₄, ZnGa₂O₄ and ZnAl₂O₄, seven separations of O 1s from a metal's line, less the same in that metal's own oxide, were 92% (0.23 eV) off in r²SCAN, which misses that bar, though the sources themselves scatter by 0.1 to 0.3 eV. The shifts of metal–metal bonds in GaSe and InSe had the right sign and were 33% too small, but are too few for a test. No shift at a vacancy or a hydride was checked.", "series": "XPS shifts: single H atoms in oxygen vacancies in amorphous In–Zn oxide (In:Zn = 2:1)", "cell": {"name": "cell 4, site 144", "atoms_with_no_defect": "In48 Zn24 O96", "side_Å": 13.02, "film's_density_g/cm³": 6.48}, "charge": "+1", "hydrogen_is": "H on metal", "metals_about_the_vacant_site_in_the_perfect_film": "In3Zn", "atoms_within_4_Å_of_the_defect_or_described_below,_by_their_numbers_in_this_cell,_xyz_in_Å": "the vacant site: -0.38 -0.42 0.08; H 167: 0.00 0.00 0.00; Zn 69: -1.47 1.23 0.25; In 24: 0.37 -0.40 -1.90; In 40: 1.02 -0.27 1.75; O 91: -0.16 -2.16 1.84; O 111: -2.87 0.02 -0.01; O 165: -0.65 1.42 2.08; O 106: 0.35 -2.49 -1.39; O 125: 2.39 0.24 -1.37; In 16: -1.10 -3.12 0.25; O 141: -0.23 1.63 -2.41; O 107: 2.31 1.41 1.54; O 153: -0.90 3.03 -0.09; O 112: 2.48 -1.81 1.05; O 103: -1.47 -0.96 -2.97; In 21: 0.80 3.01 1.51; In 11: -3.28 -1.02 -1.83; O 115: -2.30 -3.07 -1.38; O 158: 1.92 3.41 -0.35; In 44: 3.41 1.91 -0.48; In 4: 0.37 3.54 -1.72; O 113: 0.80 -0.55 3.84; In 13: 3.60 -1.42 -0.81; In 46: -1.03 -1.74 3.77", "atoms": [{"line": "O 1s of atom 91", "is": "the most changed O within 4 Å", "neighbours_(and_how_many_O_each_metal_has)": "In at 2.09 Å (5 O), In at 2.16 Å (5 O), In at 2.23 Å (5 O), In at 2.25 Å (6 O)", "from_the_defect_Å": 2.48, "in_the_perfect_film": "In at 2.06 Å (6 O), In at 2.10 Å (5 O), In at 2.14 Å (6 O), In at 2.25 Å (5 O)", "moved_from_there_Å": 0.28, "initial-state_shift_in_r²SCAN_eV": 0.64, "of_which_the_change_from_the_perfect_film_eV": 0.38, "shift_with_the_hole_eV": {"r²SCAN": 0.58, "LAK": 0.59, "HSE06": 0.62}}, {"line": "Zn 2p of atom 69", "is": "the nearest metal to an H on metal", "neighbours": "O at 1.88, 1.91 and 2.01 Å; H at 1.93 Å; nearest metal In at 3.14 Å", "from_the_defect_Å": 1.93, "in_the_perfect_film": "O at 1.94, 1.97, 1.98 and 2.04 Å; nearest metal In at 3.14 Å", "moved_from_there_Å": 0.13, "initial-state_shift_in_r²SCAN_eV": 0.67, "of_which_the_change_from_the_perfect_film_eV": 0.81, "shift_with_the_hole_eV": {"r²SCAN": 0.34, "LAK": 0.31, "HSE06": 0.38}}], "other_atoms_within_4_Å": {"columns": "the atom (and its neighbours), its distance from the defect in Å, its initial-state shift in r²SCAN, and the change in that from the perfect film, in eV", "rows": ["In 24 (5 O and 1 H, was 6 O) 1.97 -0.10 0.60", "In 40 (5 O and 1 H, was 5 O) 2.04 0.53 0.33", "O 111 (In2Zn, was In2Zn2) 2.54 0.05 0.05", "O 165 (In3Zn, was In2Zn) 2.60 0.08 0.24", "O 106 (In4) 2.64 -0.18 0.10", "O 125 (In3Zn) 2.76 0.06 0.17", "In 16 (5 O, was 6 O) 2.81 0.14 0.05", "O 141 (In3Zn) 2.92 0.11 0.17", "O 107 (In4) 3.12 0.26 -0.04", "O 153 (In2Zn2) 3.16 -0.16 0.11", "O 112 (In4) 3.24 0.27 0.15", "O 103 (In3Zn) 3.28 -0.29 0.16", "In 21 (6 O) 3.46 0.12 0.03", "In 11 (6 O) 3.53 0.17 0.00", "O 115 (In3Zn) 3.59 0.20 0.07", "O 158 (In4) 3.93 0.23 -0.07", "In 44 (6 O) 3.94 -0.17 0.02", "In 4 (5 O) 3.95 -0.29 -0.03", "O 113 (In3Zn) 3.95 0.04 0.07", "In 13 (6 O) 3.95 0.02 0.07", "In 46 (5 O) 3.98 0.22 0.30"]}, "initial-state_shifts_in_r²SCAN_of_the_cell's_95_O": {"mean_change_from_the_perfect_film_of_the_13_within_4_Å_eV": 0.12, "greatest_eV": {"here": 0.67, "at_the_same_sites_in_the_perfect_film": 0.6}, "number_over_+0.8_eV": {"here": 0, "at_the_same_sites_in_the_perfect_film": 0}}, "rough_addition_to_the_shifts_beside_the_defect_if_it_were_alone,_with_no_background_or_free_carriers,_as_a_point_charge_in_the_film's_calculated_static_permittivity_eV": 0.18, "mean_seconds_for_one_hole_on_16_vCPUs,_with_the_last_two_starting_from_r²SCAN's_orbitals": {"the start in PBEsol": 224, "r²SCAN": 421, "LAK": 506, "HSE06": 2176}, "run_times": ["r²SCAN ground state, with core levels and field gradients, in VASP, 2 runs (168 atoms): 571 to 707 s each on 16 vCPUs (AMD EPYC).", "single points with a core hole in r²SCAN, then LAK, then HSE06, in VASP, 2 runs (168 atoms): 3,261 to 3,399 s each on 16 vCPUs (AMD EPYC, Intel Xeon).", "LAK ground state, with core levels and field gradients, in VASP (168 atoms): 619 s on 16 vCPUs (AMD EPYC).", "HSE06 ground state, with core levels and field gradients, in VASP (168 atoms): 2,886 s on 16 vCPUs (AMD EPYC)."]}